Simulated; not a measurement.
{"material": "amorphous Si₅₈Al₄₂ oxynitride with 41% N", "family": "silicate glasses and oxynitrides", "design": {"base": "Al", "second": "Si", "second_percent": 58, "third": null, "third_percent": 0, "fourth": null, "fourth_percent": 0, "nitrogen": 41}, "nominal_atomic_percent": {"Al": 16.9, "N": 24.5, "O": 35.26, "Si": 23.34}, "method": "One cell of this glass, which learned potentials quenched from the melt and DFT then relaxed. One cell's values scatter about the glass's. Springs kept the hot anions from pairing. So fast a quench leaves more disorder than a real glass has, and the composition may really crystallise or unmix. VASP then calculated the cells in r²SCAN+rVV10 at one k-point, without spin. A cell counts as relaxed if no force is over 0.15 eV/Å. A learned potential proposes how the ions follow a strain or a field, and directions in which it slides are pinned. That can leave one cell's modulus a fifth too high. The moduli are Voigt's averages, an upper bound. Neighbours are counted within 1.32 times the cation's usual distance to its three nearest anions, and their means are over the cations. The mean bond length averages each kind of bond's median. The formation energy is from the elements' crystals and molecules, whose runs had their own cutoff and k-meshes, with no correction. The electrons' responses are plain r²SCAN's. The spectrum is of independent electrons on a finer mesh, with the empty bands raised by HSE06's shift. Tauc's line is fitted where α is 30,000 to 200,000 per cm, and no gap is given where it ends well below the cells' lowest transitions. The index is at 633 nm, from ε∞ in a finite field, with that spectrum's dispersion.", "check_against_measurements": {"summary": "Against measurements on dense films and bulk glasses of oxides and oxynitrides, this method's mean error, and its root-mean-square error in a change, were: density 1% low and 5% (45 cases); Young's modulus 18% low and 21% (29 cases); index 1% high and 3% (34 cases); dielectric constant κ 3% low and 37% (76 cases); Tauc gap 13% low and 23% (31 cases, and 1 with no value). Over amorphous materials of all sorts, they were 1% high and 2% for 50 bond lengths, and 1% high and 13% for 53 coordination numbers. No formation energy or thermal conductivity was compared.", "properties": {"density": {"bar": "met", "least_change_taken_as_resolved": "12%"}, "Young's modulus": {"bar": "missed, with an error in a change of 21% (23% among films), against a bar of 11% and 64% for predicting no change", "least_change_taken_as_resolved": "26%"}, "refractive index": {"bar": "missed, with an error in a change of 4.1% among films, against a bar of 3.5% and 19% for predicting no change", "least_change_taken_as_resolved": "7%"}, "dielectric constant κ": {"bar": "missed, with an error in a change of 37% (45% among films), against a bar of 15% and 90% for predicting no change", "least_change_taken_as_resolved": "57%"}, "Tauc gap": {"bar": "missed, with an error in a change of 23%, against a bar of 9% and 39% for predicting no change", "least_change_taken_as_resolved": "26%"}, "mean bond length": {"bar": "missed, with an error in a change of 2.7% among films, against a bar of 2% and 22% for predicting no change", "least_change_taken_as_resolved": "4%"}, "mean coordination number": {"bar": "missed, with an error in a change of 13% (15% among films), against a bar of 10% and 69% for predicting no change", "least_change_taken_as_resolved": "17%"}}}, "atoms_in_the_cell": {"Al": 17, "N": 25, "O": 36, "Si": 24}, "density_g_per_cm3": 2.962, "youngs_modulus_gpa": 175.81, "mean_coordination": 4.22, "mean_bond_length_angstrom": 1.762, "formation_energy_ev_per_atom": -2.227, "bulk_modulus_gpa": 126.113, "shear_modulus_gpa": 69.345, "failures": [], "structure_from_the_learned_potential": {"cubic_cell_side_angstrom": 10.495, "positions_angstrom": {"Al": [[2.116, 6.095, 7.27], [4.527, 3.694, 6.836], [2.89, 9.027, 8.453], [6.23, 9.179, 8.266], [3.12, 2.397, 4.559], [8.893, 5.319, 0.041], [6.935, 10.394, 5.591], [4.475, 0.486, 6.998], [4.355, 7.057, 3.378], [0.951, 10.041, 3.503], [0.019, 0.234, 9.785], [7.69, 2.567, 0.799], [2.1, 7.646, 2.552], [3.709, 10.127, 1.462], [3.068, 4.393, 1.999], [7.636, 7.777, 0.563], [10.416, 3.289, 2.554]], "N": [[2.793, 5.849, 3.145], [9.906, 2.493, 4.185], [1.826, 3.655, 4.922], [1.408, 7.293, 0.649], [8.939, 0.344, 5.911], [9.703, 10.491, 3.217], [7.189, 1.056, 4.157], [0.592, 1.703, 6.577], [6.472, 0.427, 7.369], [2.797, 5.375, 0.172], [7.831, 8.432, 2.301], [9.849, 9.562, 0.599], [7.469, 0.403, 1.485], [4.797, 10.463, 2.956], [3.914, 3.158, 3.162], [2.406, 0.581, 4.542], [0.676, 9.301, 5.497], [7.834, 8.776, 5.129], [1.859, 9.472, 2.004], [8.372, 2.647, 7.49], [1.495, 6.339, 5.553], [3.124, 8.377, 4.306], [3.908, 7.804, 1.719], [7.442, 4.239, 0.105], [6.036, 6.793, 4.094]], "O": [[2.604, 0.016, 7.239], [10.082, 4.218, 6.299], [4.885, 4.893, 5.657], [4.999, 10.451, 0.262], [0.398, 7.588, 3.188], [7.032, 1.529, 9.758], [8.697, 7.064, 9.751], [4.002, 2.131, 6.151], [4.544, 9.632, 8.22], [8.679, 6.531, 4.109], [0.706, 1.749, 10.144], [6.172, 2.316, 1.926], [0.035, 4.782, 10.444], [7.077, 9.239, 9.875], [6.524, 4.171, 3.668], [3.209, 4.673, 7.793], [5.718, 2.991, 7.884], [9.218, 2.73, 1.511], [2.553, 7.895, 7.077], [6.295, 6.7, 0.427], [4.951, 10.075, 5.519], [6.923, 7.663, 7.788], [1.11, 6.207, 8.631], [0.233, 5.024, 3.29], [9.433, 8.095, 7.242], [1.576, 3.296, 1.653], [2.894, 1.131, 1.1], [3.541, 7.689, 9.423], [9.495, 0.352, 8.441], [9.072, 6.183, 1.575], [7.45, 4.843, 5.893], [5.066, 4.883, 9.459], [5.037, 4.645, 1.493], [1.487, 9.564, 9.645], [3.034, 2.972, 9.828], [8.64, 5.499, 7.978]], "Si": [[3.242, 7.115, 0.359], [2.016, 2.214, 0.412], [8.404, 7.123, 8.107], [6.548, 0.114, 0.088], [8.576, 4.289, 6.892], [3.537, 4.44, 9.427], [0.357, 3.036, 5.479], [8.924, 1.093, 4.259], [1.691, 5.232, 4.305], [7.514, 7.695, 3.85], [0.943, 8.943, 0.651], [8.8, 9.82, 1.955], [6.257, 5.25, 4.871], [9.328, 9.099, 5.914], [9.493, 1.336, 7.191], [1.524, 0.343, 6.069], [6.062, 5.141, 0.22], [3.87, 9.982, 4.288], [1.144, 5.875, 10.188], [1.933, 7.981, 5.533], [6.893, 1.932, 8.085], [5.419, 3.555, 2.701], [6.306, 0.793, 2.76], [9.804, 6.403, 2.973]]}}, "structure_relaxed_by_dft": {"cubic_cell_side_angstrom": 10.49, "positions_angstrom": {"Al": [[2.104, 6.092, 7.27], [4.515, 3.694, 6.841], [2.892, 9.026, 8.454], [6.231, 9.165, 8.265], [3.131, 2.407, 4.56], [8.889, 5.307, 0.041], [6.935, 10.391, 5.587], [4.483, 0.492, 7.009], [4.342, 7.071, 3.382], [0.96, 10.087, 3.5], [0.021, 0.237, 9.773], [7.686, 2.553, 0.796], [2.075, 7.64, 2.562], [3.714, 10.078, 1.459], [3.074, 4.398, 1.99], [7.642, 7.766, 0.565], [10.421, 3.277, 2.543]], "N": [[2.793, 5.855, 3.143], [9.92, 2.487, 4.176], [1.833, 3.66, 4.927], [1.406, 7.295, 0.651], [8.928, 0.352, 5.908], [9.697, 10.486, 3.218], [7.179, 1.069, 4.157], [0.589, 1.708, 6.577], [6.475, 0.425, 7.367], [2.795, 5.376, 0.178], [7.827, 8.426, 2.302], [9.843, 9.564, 0.596], [7.473, 0.408, 1.489], [4.796, 10.453, 2.959], [3.911, 3.156, 3.149], [2.41, 0.592, 4.54], [0.679, 9.312, 5.488], [7.836, 8.773, 5.118], [1.842, 9.468, 2.018], [8.361, 2.651, 7.491], [1.491, 6.341, 5.551], [3.126, 8.38, 4.321], [3.897, 7.834, 1.724], [7.437, 4.227, 0.1], [6.022, 6.79, 4.09]], "O": [[2.607, 0.015, 7.234], [10.069, 4.223, 6.284], [4.873, 4.878, 5.648], [5.006, 10.425, 0.27], [0.388, 7.561, 3.196], [7.028, 1.525, 9.756], [8.704, 7.062, 9.748], [3.999, 2.126, 6.155], [4.546, 9.619, 8.21], [8.656, 6.503, 4.107], [0.721, 1.754, 10.112], [6.166, 2.314, 1.913], [0.038, 4.774, 10.451], [7.09, 9.231, 9.871], [6.522, 4.174, 3.654], [3.2, 4.674, 7.791], [5.688, 2.972, 7.903], [9.218, 2.71, 1.506], [2.53, 7.894, 7.088], [6.296, 6.698, 0.42], [4.955, 10.085, 5.521], [6.923, 7.652, 7.783], [1.093, 6.201, 8.626], [0.235, 5.004, 3.28], [9.439, 8.096, 7.231], [1.586, 3.277, 1.654], [2.893, 1.089, 1.075], [3.543, 7.687, 9.42], [9.483, 0.347, 8.436], [9.06, 6.184, 1.567], [7.432, 4.828, 5.895], [5.062, 4.911, 9.439], [5.032, 4.64, 1.477], [1.487, 9.558, 9.637], [3.055, 2.969, 9.83], [8.639, 5.5, 7.972]], "Si": [[3.247, 7.121, 0.365], [2.029, 2.198, 0.406], [8.412, 7.122, 8.102], [6.554, 0.107, 0.095], [8.569, 4.287, 6.89], [3.537, 4.445, 9.425], [0.362, 3.042, 5.477], [8.916, 1.103, 4.254], [1.693, 5.234, 4.304], [7.503, 7.685, 3.851], [0.937, 8.944, 0.657], [8.798, 9.813, 1.96], [6.247, 5.249, 4.865], [9.326, 9.106, 5.905], [9.486, 1.341, 7.191], [1.528, 0.354, 6.068], [6.065, 5.138, 0.209], [3.872, 9.981, 4.294], [1.139, 5.877, 10.185], [1.929, 7.984, 5.535], [6.884, 1.927, 8.086], [5.415, 3.553, 2.688], [6.297, 0.796, 2.759], [9.788, 6.38, 2.977]]}}, "run_times": ["melt and quench on the learned potential PET-MAD-S 1.6 (with VASP's single points, to correct its pressure), 6 runs (99 to 102 atoms): 6,452 to 9,748 s each on 4 vCPUs (AMD EPYC).", "r²SCAN+rVV10 relaxation in VASP, 6 runs (99 to 102 atoms): 203 to 443 s each on 16 vCPUs (AMD EPYC, Intel Xeon).", "r²SCAN response to a field in VASP, 4 runs (102 atoms): 734 to 1,423 s each on 16 vCPUs (AMD EPYC).", "r²SCAN+rVV10 force constants in VASP, 4 runs (102 atoms): 336 to 606 s each on 16 vCPUs (AMD EPYC, Intel Xeon).", "r²SCAN+rVV10 elastic constants in VASP, 6 runs (99 to 102 atoms): 477 to 2,175 s each on 16 vCPUs (AMD EPYC, Intel Xeon).", "HSE06 levels in VASP, 4 runs (102 atoms): 118 to 189 s each on 16 vCPUs (AMD EPYC).", "r²SCAN optical spectrum in VASP, 4 runs (102 atoms): 451 to 696 s each on 16 vCPUs (AMD EPYC)."]}